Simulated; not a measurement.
{"formula": "Cu2SnS3", "space_group": "Cmc2_1", "property": "electric field gradients and quadrupole couplings", "method": {"name": "r²SCAN", "program": "dft", "known_error": "In our tests on 74 crystals, 83 quadrupole couplings of various elements lay typically 10% from the measured ones, and within 25% four times in five, though small ones can be far off."}, "notes": ["The gradients are for atoms at rest. Vzz is the tensor's principal value of largest size. A coupling is the size of eQVzz/h, for the isotope's tabulated quadrupole moment Q (Stone, IAEA, INDC(NDS)-0833, 2021). A site's number counts its element's sites in the structure's order.", "Spin–orbit coupling is left out, which can move the gradients at and beside Sn. In our tests it moved some heavy elements' by next to nothing, and Bi's in Bi₂Se₃ by over half.", "The remaining notes are on the crystal's structure and ground state.", "r²SCAN puts Cu's and Ag's filled d levels too high, so such a compound's gap is typically 0.6 to 1.1 eV too narrow, and can close."], "caution": "Some of these results are doubtful; see the notes after them.", "values": {"sites": {"Cu": {"Vzz_1e21_V_per_m2": 3.17, "asymmetry": 0.1, "Vzz_axis": "towards a neighbouring S", "isotope": "63Cu", "quadrupole_coupling_size_MHz": 16.9, "highest_NQR_line_MHz": 8.46}, "Sn": {"Vzz_1e21_V_per_m2": -11.5, "asymmetry": 0.72}, "S1": {"Vzz_1e21_V_per_m2": -10.6, "asymmetry": 0.63, "isotope": "33S", "quadrupole_coupling_size_MHz": 17.8, "highest_NQR_line_MHz": 9.45}, "S2": {"Vzz_1e21_V_per_m2": 12.7, "asymmetry": 0.06, "isotope": "33S", "quadrupole_coupling_size_MHz": 21.3, "highest_NQR_line_MHz": 10.7}}}, "structure": {"cell": {"a": 11.439, "b": 6.619, "c": 6.339}, "sites": [["Cu", "8b", 0.1693, 0.1645, 0], ["Sn", "4a", 0, 0.3158, 0.4817], ["S", "4a", 0, 0.3175, 0.8789], ["S", "8b", 0.1766, 0.1564, 0.3612]], "relaxed_in": "r²SCAN", "starting_structure": "a calculated one from the Alexandria database"}, "ground_state": {"method": "r²SCAN", "program": "dft", "energy_above_hull_meV_per_atom": 30, "magnetic_order": "none"}, "notes_on_the_results": {"notes": ["Among the atoms of Cu, Vzz lies along 4 different directions.", "By Löwdin's projections, Cu's d orbitals hold 9.78 electrons, and dxy + dx²−y² − (dxz + dyz)/2 − dz² is +0.02, with z along the axis of Vzz. These counts move charge from anions to cations, so they compare only between sites with like neighbours, and to about 0.03 electron. A positive imbalance makes Vzz more positive, but uneven p orbitals, which aren't counted, often outweigh it.", "At Sn, S1 and S2, a coarser mesh of k-points may change the gradient by up to a quarter, or by 0.04 × 10²¹ V/m² where it is small.", "The remaining notes are on the crystal's structure and ground state.", "Another structure of this formula, a measured one (COD 7246217) in space group Cc, lies 10 meV per atom below the crystal."]}, "run_times": {"this_property": ["r²SCAN single point with electric field gradients, 2 runs (12 atoms): 16 s (384 k-points) and 26 s (900 k-points) on 16 vCPUs (AMD EPYC).", "r²SCAN single point (12 atoms, 384 k-points): 20 s on 16 vCPUs (AMD EPYC).", "Together these used 17 vCPU-minutes."]}}